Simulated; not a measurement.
{"formula": "MgMnGa2O6", "space_group": "R3", "property": "electronic permittivity and Born charges", "method": {"name": "HSE06 perturbation theory, with the ions held, on the structure from r²SCAN+U (U = 1.7 eV on Mn), in its magnetic order and averaged over that order's domains", "program": "dft", "known_error": "In our tests of HSE06 on 15 magnetic insulators, beside four in which it gave no value or didn't finish, the electronic permittivity was typically 6% from the measured one, and no crystal's mean error was much over 10%, except in two compounds of Eu, whose values were 20 and 51% too high."}, "notes": ["The indices and the reflectance, at normal incidence, hold well below the gap and above the vibrations, and the polarisability is by Clausius and Mossotti's relation. A single permittivity is a mean over directions, and the single index and the reflectance follow from the mean electronic permittivity. The principal indices are listed lowest first, and the birefringence is their spread.", "Tensors have x along a and y in the plane of a and b, and a Born tensor is that of the atom at its site's listed position, with a row for each direction of the field. An element's sites are numbered in the structure's order.", "The structure's stability wasn't tested in HSE06.", "The remaining notes are on the crystal's structure and ground state.", "In our tests on oxides, the gap in r²SCAN with a U missed measured ones by 0.5 eV on average, and was about as often too wide as too narrow.", "r²SCAN+U can choose the wrong magnetic order, or give one to a crystal that really has none."], "values": {"electronic_permittivity": 4.5, "refractive_index": 2.12, "principal_refractive_indices": [2.09, 2.136, 2.136], "birefringence": 0.046, "reflectance_below_the_gap": 0.129, "electronic_polarisability_Å3_per_formula_unit": 12.4, "electronic_permittivity_tensor": [[4.56, 0, 0], [0, 4.56, 0], [0, 0, 4.37]], "born_charges_e": [{"site": "Mg", "mean": 2.38, "tensor": [[2.29, -0.43, 0], [0.43, 2.29, 0], [0, 0, 2.57]]}, {"site": "Mn", "mean": 3.84, "tensor": [[4.0, -0.23, 0], [0.23, 4.0, 0], [0, 0, 3.52]]}, {"site": "Ga1", "mean": 3.47, "tensor": [[3.05, 0.3, 0], [-0.3, 3.05, 0], [0, 0, 4.29]]}, {"site": "Ga2", "mean": 3.22, "tensor": [[3.74, 0.26, 0], [-0.26, 3.74, 0], [0, 0, 2.17]]}, {"site": "O1", "mean": -2.06, "tensor": [[-2.0, 0.53, -0.01], [0.54, -2.08, -0.41], [-0.17, -0.41, -2.11]]}, {"site": "O2", "mean": -2.24, "tensor": [[-2.16, 0.41, 0.64], [0.34, -2.49, -0.51], [0.75, -0.55, -2.08]]}]}, "structure": {"cell": {"a": 4.978, "c": 13.484}, "sites": [["Mg", "3a", 0, 0, 0], ["Mn", "3a", 0, 0, 0.4882], ["Ga", "3a", 0, 0, 0.2841], ["Ga", "3a", 0, 0, 0.7919], ["O", "9b", 0.0125, 0.7137, 0.3967], ["O", "9b", 0.0241, 0.3459, 0.5581]], "relaxed_in": "r²SCAN+U (U = 1.7 eV on Mn)", "starting_structure": "a calculated one from the Alexandria database"}, "ground_state": {"method": "r²SCAN+U", "program": "dft", "energy_above_hull_meV_per_atom": 26, "magnetic_order": "antiferromagnetic"}, "run_times": {"this_property": ["HSE06 single point (20 atoms, 24 k-points, spin-polarised): 38 s on 16 vCPUs (AMD EPYC).", "HSE06 DFPT permittivity and Born charges with their ground state (20 atoms, 24 k-points, further k-points of its own for the field's response, spin-polarised): 8.2 min on 16 vCPUs (Intel Xeon).", "Together these used 2.4 vCPU-hours."]}}